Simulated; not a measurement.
{"material": "amorphous SiO₂/largely crystalline HfO₂ with an oxide layer of 50% Yb and 50% Zr, at 3.6×10¹⁴ cations/cm²", "family": "thinner and thicker dipole layers between amorphous silica and largely crystalline hafnia", "design": {"dopant": "Zr", "codopant": "Yb", "share": 50, "cations": 4}, "added_cations_1e14_per_cm2": {"Yb": 1.81, "Zr": 1.81}, "method": "Learned potentials made this structure. NEP89 quenched the two films, and PET-MAD relaxed them, and then, with every mass set to 25 u, melted the middle of the stack at 5000 K, held it at 3200 K for 4.5 ps, cooled it to 1400 K in 9 ps and then to 100 K, and relaxed it. r²SCAN in VASP at 420 eV (PAW, Γ point, dipole correction) then relaxed it for up to 12 steps, towards 0.12 eV/Å. Atoms tagged 0 stayed where the potentials put them, and those tagged 2 moved as one body. A threshold shift is the vacuum step of a blank, which is the same stack with a layer of HfO₂, less this stack's. The learned potential is poor for open 4f shells, so it melted Lu in place of Yb, and only the DFT relaxation tells the two apart. There Yb is trivalent, with its 4f electrons held in the core, so their levels are left out of the gap. Our DFT code has no PAW file of Eu, Gd or Yb with 4f in the core, so VASP calculated these cells. The undoped ones are our DFT code's. The blank's layer has as many cations as this one. What HSE06 adds to the blank is taken from a blank with eight. No cell was tested for whether bonds still join the silica to the hafnia.", "check_against_measurements": "At this dose the method failed its check. With La, Al and Y, mean shifts from the blank were 0.165 V off, where predicting no shift gives 0.166, though the three came out in the measured order. From the stack with no layer, which wasn't the check's zero, they were 0.05 V off. The measured values were interpolated or scaled from other doses, and the other elements and quantities are unchecked at this one. No measured shift was compared for Yb. No measured shift was compared for Zr.", "limits": "There is no silicon channel, gate metal or fixed charge, and the layer was put at the interface by hand. The potentials have no explicit long-range electrostatics. PET-MAD's energies favour large dipoles more than r²SCAN's do, so it probably exaggerates differences between layers. The slab's free faces can set its gap. The melt's height is fixed by an assumed volume for each oxide, which the added thickness mostly repeats.", "note": "This is one small glass. Its step scatters from glass to glass by 0.6 to 1.2 V, depending on the layer, so only the mean of many is a prediction. A state's shares are of its weight inside VASP's PAW spheres, and another division would give other shares.", "zero_of_the_shifts": "The blank only adds HfO₂ to HfO₂, which should shift nothing, yet its vacuum step lies 0.21 ± 0.05 V from that of the stack with no layer, for an unknown cause. So the zero of these shifts is unsure by about that much, and those from the blank were mostly more negative than the measured ones. This layer's mean shift is negative from the blank and positive from the stack with no layer, so the calculation doesn't show which way it moves a threshold.", "threshold_shift_of_all_cells_V": {"mean": -0.121, "standard_error": 0.069, "cells": 128, "mean_from_the_stack_with_no_layer": 0.092}, "r2SCAN": {"vacuum_step_hafnia_less_silica_eV": -0.971, "slab_gap_eV": 4.157, "highest_filled_state_shares": {"O": 0.95, "Si": 0.0, "Hf": 0.05, "Zr": 0.0, "Yb": 0.0}, "lowest_empty_state_shares": {"O": 0.11, "Si": 0.01, "Hf": 0.06, "Zr": 0.79, "Yb": 0.03}, "threshold_shift_V": -0.401, "largest_force_left_eV_per_angstrom": 1.01, "dopants": {"Yb": {"effective_coordination_number": 4.89, "oxygen_bond_angstrom": 2.216, "share_of_its_oxygens_on_Si": 0.56, "share_of_its_oxygens_on_Hf": 0.44}, "Zr": {"effective_coordination_number": 5.24, "oxygen_bond_angstrom": 2.084, "share_of_its_oxygens_on_Si": 0.6, "share_of_its_oxygens_on_Hf": 0.3}}, "Si_O_Si_bridges": 42, "oxygens_on_one_Si": 12, "O_O_bonds": 0}, "structure_from_the_learned_potentials": {"cell_angstrom": [10.5, 10.5, 28.0], "elements": "O O O O O O O O O Si O O Si Si O Si Si Si O O O O O O O Si O O O O O Si O O O O O O O O O O Si Si Si O Si O O O Si O O O Si Si O O Si Si Si O Si O Si Si O O Si O Si Si O Hf O O O O O O O Hf Hf O O O Hf Hf O Hf O O O Hf Hf O Hf O O O Hf O O O O O O Hf O O O O Hf O O Hf O Hf Hf O O O O Hf O Hf O O O O O Hf O Hf Hf O Hf Hf O Hf O Hf O O O O O Zr O O Zr O O Yb Yb", "tags": "10010001001010111010110111011000110111100011001000000010111011111011000022212112122111212112221111111212121121222111112212211211122222122122212211111111111", "positions_angstrom": [[1.247, 0.779, 10.472], [7.977, 2.748, 6.988], [0.426, 9.484, 7.57], [5.256, 0.122, 12.99], [2.584, 2.646, 5.86], [4.185, 0.449, 6.321], [9.515, 9.741, 5.383], [1.579, 5.865, 9.936], [2.039, 4.202, 7.887], [7.746, 1.691, 8.183], [3.965, 6.818, 14.571], [6.371, 1.012, 7.726], [2.431, 0.435, 9.429], [0.568, 9.525, 5.944], [4.146, 4.671, 13.344], [5.284, 5.053, 9.847], [1.691, 5.682, 11.513], [9.56, 9.828, 8.358], [7.142, 10.334, 11.186], [1.297, 8.131, 5.446], [8.634, 6.016, 10.275], [4.014, 0.688, 9.886], [8.597, 4.931, 5.746], [2.725, 9.294, 9.319], [7.478, 2.114, 9.727], [10.201, 10.215, 14.167], [0.085, 3.268, 6.358], [8.497, 4.658, 12.632], [5.594, 6.089, 11.066], [8.351, 9.051, 7.602], [9.152, 0.88, 8.188], [5.559, 10.349, 6.979], [0.193, 10.013, 12.584], [0.199, 5.959, 12.125], [2.138, 6.81, 7.622], [8.689, 9.636, 14.33], [9.809, 9.608, 9.966], [5.675, 2.206, 14.629], [4.005, 2.227, 12.587], [9.245, 4.48, 8.33], [2.243, 1.184, 8.013], [7.773, 6.522, 7.697], [9.031, 5.933, 11.846], [5.46, 1.713, 13.126], [9.147, 3.828, 6.822], [1.614, 5.299, 5.564], [3.718, 3.695, 12.042], [8.038, 7.598, 5.361], [1.598, 0.23, 5.611], [6.657, 4.666, 8.957], [1.607, 3.85, 6.368], [4.051, 5.562, 8.88], [10.165, 6.702, 6.726], [6.602, 9.758, 5.84], [7.676, 1.394, 11.154], [1.216, 6.734, 6.287], [10.312, 1.197, 14.796], [6.782, 2.163, 12.268], [4.329, 9.58, 9.558], [2.69, 1.112, 6.443], [5.96, 9.581, 11.994], [2.554, 6.754, 12.343], [10.378, 0.151, 11.111], [4.975, 8.902, 10.884], [3.449, 5.296, 14.818], [8.066, 5.465, 8.878], [4.635, 3.815, 10.711], [9.272, 1.309, 11.42], [8.619, 6.443, 6.325], [5.19, 9.317, 8.211], [2.451, 5.576, 8.635], [8.099, 9.102, 5.99], [5.574, 3.956, 20.822], [4.104, 7.457, 22.209], [2.809, 2.21, 22.584], [4.229, 5.568, 18.548], [5.251, 9.206, 22.635], [9.44, 5.445, 18.517], [4.146, 0.208, 16.719], [8.104, 3.958, 20.632], [9.38, 2.093, 17.814], [6.691, 5.706, 21.113], [1.44, 2.21, 21.109], [1.824, 2.175, 19.093], [6.267, 8.372, 13.039], [9.508, 6.433, 14.745], [1.441, 9.208, 21.107], [0.43, 5.634, 17.153], [0.002, 2.206, 22.636], [2.886, 0.484, 18.47], [2.192, 4.134, 11.755], [2.81, 9.211, 22.582], [2.808, 5.713, 22.583], [4.104, 0.456, 22.212], [8.25, 3.798, 18.279], [4.125, 2.407, 18.04], [2.938, 3.938, 18.605], [9.79, 7.409, 17.077], [6.655, 6.093, 14.304], [4.573, 7.548, 17.051], [5.591, 9.303, 17.403], [2.854, 7.458, 20.625], [1.695, 9.128, 18.896], [5.249, 5.706, 22.635], [0.628, 9.093, 14.987], [8.058, 5.709, 22.588], [1.667, 5.784, 18.952], [4.258, 2.139, 16.044], [0.324, 3.959, 20.823], [6.923, 9.116, 18.991], [0.325, 7.459, 20.822], [0.002, 9.208, 22.635], [9.355, 7.458, 22.215], [7.066, 7.567, 16.782], [7.058, 2.279, 19.017], [5.729, 5.844, 17.169], [8.629, 7.381, 12.466], [0.54, 9.033, 17.174], [4.103, 3.956, 22.213], [8.104, 0.458, 20.63], [1.269, 0.47, 17.154], [8.06, 2.21, 22.59], [8.106, 7.457, 20.63], [0.59, 2.274, 16.333], [6.899, 5.84, 18.867], [6.692, 2.208, 21.115], [4.171, 9.306, 18.842], [1.556, 3.927, 17.212], [6.937, 0.227, 16.946], [2.854, 0.459, 20.626], [5.576, 0.458, 20.823], [9.357, 0.457, 22.213], [0.325, 0.458, 20.819], [1.439, 5.71, 21.109], [3.116, 7.426, 18.501], [5.251, 2.207, 22.639], [6.692, 9.208, 21.112], [8.124, 0.568, 18.441], [5.578, 7.457, 20.822], [9.354, 3.958, 22.216], [8.06, 9.211, 22.588], [8.31, 7.478, 18.446], [2.852, 3.958, 20.628], [0.001, 5.708, 22.637], [9.409, 9.465, 18.32], [9.845, 4.043, 16.121], [1.839, 5.376, 14.917], [5.203, 6.615, 12.975], [7.127, 4.353, 16.683], [2.454, 2.258, 15.449], [8.031, 7.751, 14.314], [1.784, 7.366, 16.92], [4.265, 4.535, 16.022], [1.058, 7.108, 13.992], [8.295, 4.573, 14.722]]}, "structure_after_r2SCAN": {"cell_angstrom": [10.5, 10.5, 28.0], "elements": "O O O O O O O O O Si O O Si Si O Si Si Si O O O O O O O Si O O O O O Si O O O O O O O O O O Si Si Si O Si O O O Si O O O Si Si O O Si Si Si O Si O Si Si O O Si O Si Si O Hf O O O O O O O Hf Hf O O O Hf Hf O Hf O O O Hf Hf O Hf O O O Hf O O O O O O Hf O O O O Hf O O Hf O Hf Hf O O O O Hf O Hf O O O O O Hf O Hf Hf O Hf Hf O Hf O Hf O O O O O Zr O O Zr O O Yb Yb", "tags": "10010001001010111010110111011000110111100011001000000010111011111011000022212112122111212112221111111212121121222111112212211211122222122122212211111111111", "positions_angstrom": [[1.286, 0.779, 10.453], [7.977, 2.748, 6.988], [0.426, 9.484, 7.57], [5.466, 0.044, 13.061], [2.584, 2.646, 5.86], [4.185, 0.449, 6.321], [9.515, 9.741, 5.383], [1.479, 5.75, 9.874], [2.039, 4.202, 7.887], [7.746, 1.691, 8.183], [4.025, 6.687, 14.35], [6.371, 1.012, 7.726], [2.468, 0.43, 9.42], [0.568, 9.525, 5.944], [4.185, 4.569, 13.16], [5.29, 5.018, 9.809], [1.625, 5.393, 11.416], [9.56, 9.828, 8.358], [7.26, 10.31, 11.173], [1.297, 8.131, 5.446], [8.626, 6.058, 10.275], [4.05, 0.707, 9.86], [8.597, 4.931, 5.746], [2.769, 9.289, 9.361], [7.478, 2.122, 9.714], [10.126, 10.097, 14.043], [0.085, 3.268, 6.358], [8.196, 4.579, 12.468], [5.606, 6.059, 11.009], [8.351, 9.051, 7.602], [9.152, 0.88, 8.188], [5.559, 10.349, 6.979], [0.14, 9.952, 12.481], [0.138, 5.458, 12.052], [2.138, 6.81, 7.622], [8.635, 9.483, 14.276], [9.82, 9.59, 9.943], [5.829, 2.287, 14.554], [4.134, 2.094, 12.529], [9.245, 4.48, 8.33], [2.243, 1.184, 8.013], [7.773, 6.522, 7.697], [9.017, 5.802, 11.842], [5.599, 1.648, 13.106], [9.147, 3.828, 6.822], [1.614, 5.299, 5.564], [3.803, 3.534, 11.908], [8.038, 7.598, 5.361], [1.598, 0.23, 5.611], [6.657, 4.666, 8.957], [1.607, 3.85, 6.368], [4.051, 5.562, 8.88], [10.165, 6.702, 6.726], [6.602, 9.758, 5.84], [7.758, 1.379, 11.113], [1.216, 6.734, 6.287], [10.244, 1.073, 14.686], [6.895, 2.126, 12.256], [4.376, 9.592, 9.588], [2.69, 1.112, 6.443], [6.132, 9.503, 12.019], [2.391, 6.572, 12.193], [10.407, 0.152, 11.05], [5.062, 8.945, 10.905], [3.393, 5.196, 14.556], [8.066, 5.465, 8.878], [4.721, 3.704, 10.598], [9.354, 1.358, 11.339], [8.619, 6.443, 6.325], [5.19, 9.317, 8.211], [2.451, 5.576, 8.635], [8.099, 9.102, 5.99], [5.54, 3.873, 20.43], [4.071, 7.374, 21.817], [2.775, 2.127, 22.192], [4.124, 5.469, 18.195], [5.217, 9.124, 22.242], [9.267, 5.473, 18.066], [4.129, 0.16, 16.41], [8.07, 3.875, 20.24], [9.399, 1.843, 17.636], [6.657, 5.624, 20.72], [1.406, 2.127, 20.717], [1.668, 2.097, 18.626], [6.476, 8.236, 12.967], [9.627, 5.867, 14.681], [1.408, 9.126, 20.715], [0.122, 5.522, 16.594], [-0.032, 2.124, 22.244], [2.86, 0.388, 18.112], [2.263, 3.891, 11.585], [2.776, 9.128, 22.189], [2.774, 5.63, 22.191], [4.07, 0.374, 21.82], [8.267, 3.62, 17.927], [4.017, 2.333, 17.798], [2.76, 3.911, 18.212], [9.472, 7.433, 16.444], [6.774, 5.949, 14.339], [4.453, 7.47, 16.754], [5.5, 9.209, 17.059], [2.821, 7.376, 20.232], [1.646, 8.987, 18.56], [5.215, 5.623, 22.242], [0.564, 8.921, 14.752], [8.025, 5.626, 22.196], [1.608, 5.69, 18.627], [4.252, 2.103, 15.849], [0.29, 3.876, 20.43], [6.842, 9.029, 18.632], [0.292, 7.376, 20.429], [-0.031, 9.125, 22.242], [9.321, 7.375, 21.822], [6.917, 7.519, 16.462], [7.035, 2.152, 18.626], [5.636, 5.749, 16.889], [8.972, 7.229, 12.653], [0.453, 8.904, 16.902], [4.069, 3.873, 21.82], [8.071, 0.375, 20.238], [1.258, 0.248, 16.824], [8.027, 2.127, 22.197], [8.072, 7.374, 20.238], [0.559, 2.09, 16.238], [6.761, 5.883, 18.542], [6.658, 2.126, 20.722], [4.096, 9.243, 18.504], [1.324, 3.94, 16.843], [6.902, 0.077, 16.59], [2.82, 0.376, 20.234], [5.542, 0.376, 20.43], [9.323, 0.374, 21.821], [0.292, 0.375, 20.426], [1.406, 5.627, 20.716], [2.99, 7.296, 18.15], [5.217, 2.124, 22.247], [6.658, 9.125, 20.72], [8.059, 0.41, 18.116], [5.544, 7.374, 20.429], [9.32, 3.875, 21.824], [8.026, 9.128, 22.195], [8.214, 7.404, 18.11], [2.818, 3.876, 20.236], [-0.032, 5.626, 22.245], [9.365, 9.289, 18.098], [9.521, 3.706, 16.028], [1.798, 5.284, 14.586], [5.437, 6.491, 12.945], [6.955, 4.188, 16.505], [2.433, 2.162, 15.316], [8.282, 7.522, 14.567], [1.57, 7.211, 16.607], [4.132, 4.409, 15.793], [0.923, 6.976, 13.672], [8.02, 4.105, 14.523]]}, "run_times": ["melt and quench of 2 cells with the learned potential PET-MAD, 64 runs (155 atoms): 2,494 to 3,785 s each on 4 vCPUs (AMD EPYC, Intel Xeon).", "r²SCAN relaxation in VASP, 128 runs (155 atoms): 905 to 5,719 s each on 16 vCPUs (AMD EPYC, Intel Xeon).", "HSE06 single point in VASP, 4 runs (155 atoms): 1,157 to 1,692 s each on 16 vCPUs (AMD EPYC, Intel Xeon)."]}